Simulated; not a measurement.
{"formula": "HfPtSn", "space_group": "F-43m", "property": "relaxed structure and ground state", "method": {"name": "PBEsol", "program": "dft", "in_general": "The crystal is relaxed with density functional theory in a plane-wave PAW code, using PBEsol, a GGA functional, with spin. DFT starts from a learned potential's guess (PET-MAD or PET-OMat) where that lies near the starting structure, and from the starting structure too where the guess goes far. A few collinear magnetic orders are tried wherever a moment survives, and the relaxation keeps the starting symmetry unless such an order lowers it. All this is at 0 K, for perfectly ordered crystals, without zero-point energy, spin–orbit coupling, a Hubbard U or long-range dispersion forces."}, "values": {"volume_Å3_per_atom": 20.94, "density_g_per_cm3": 13.01, "formation_energy_eV_per_atom": -0.991, "band_gap_eV": 0.92, "least_direct_gap_eV": 1.87, "magnetic_order": "none"}, "structure": {"cell": {"a": 6.311}, "sites": [["Hf", "4a", 0, 0, 0], ["Pt", "4c", 0.25, 0.25, 0.25], ["Sn", "4b", 0.5, 0.5, 0.5]], "relaxed_in": "PBEsol", "starting_structure": "a calculated one from the Open Quantum Materials Database", "before_relaxation": {"space_group": "F-43m", "cell": {"a": 6.37}, "sites": [["Hf", "4a", 0, 0, 0], ["Pt", "4c", 0.25, 0.25, 0.25], ["Sn", "4b", 0.5, 0.5, 0.5]]}}, "notes_on_the_results": {"notes": ["Relaxed HfPtSn: space group F-43m, 3 atoms in the primitive cell, 20.94 Å³ per atom, 13.01 g/cm³", "Neighbours: Hf has 4 Pt at 2.73 Å and 6 Sn at 3.16 Å. Pt has 4 Hf at 2.73 Å and 4 Sn at 2.73 Å. Sn has 4 Pt at 2.73 Å and 6 Hf at 3.16 Å.", "Formation energy: −0.991 eV per atom, from hcp Hf (space group P6_3/mmc), fcc Pt (space group Fm-3m) and white Sn (space group I4_1/amd; PBEsol puts this form 26 meV per atom lower than grey Sn).", "Magnetism: no moments survive from a start with parallel spins.", "Band gap (PBEsol): 0.92 eV, indirect, from Γ to X. The least direct gap is 1.87 eV, at X."]}, "run_times": {"this_calculation": ["The learned potential PET-MAD, first guess at the structure, which DFT may not use (3 atoms): 14 s on 4 vCPUs (AMD EPYC).", "PBEsol single point, 3 runs (3 atoms): from 4 s (9×9×9 k-mesh) to 5 s (864 k-points) on 4 vCPUs (AMD EPYC), summing to 14 s.", "PBEsol relaxation (3 atoms, 7×7×7 k-mesh, 4 steps): 5 s on 4 vCPUs (AMD EPYC).", "PBEsol single point with band energies, 5 runs (3 atoms, 7×7×7 k-mesh): from 3 s (bands at 11 k-points) to 5 s (bands at 73 k-points) on 4 vCPUs (AMD EPYC), summing to 18 s.", "Together these used 3.4 vCPU-minutes."]}}